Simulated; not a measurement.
{"material": "Si₀.₄₆₈₇₅Ge₀.₅₃₁₂₅/Si₀.₉₆₈₇₅Ge₀.₀₃₁₂₅ on Si₀.₇₅Ge₀.₂₅(001)", "family": "junctions of silicon, germanium and tin", "design": {"substrate": "Si0.75Ge0.25", "face": "001", "first": "Si0.46875Ge0.53125", "second": "Si0.96875Ge0.03125"}, "junction": "Si₀.₄₆₈₇₅Ge₀.₅₃₁₂₅/Si₀.₉₆₈₇₅Ge₀.₀₃₁₂₅ on Si₀.₇₅Ge₀.₂₅(001)", "substrate": "Si0.75Ge0.25", "face": "001", "method": "VASP. Each layer is strained to the substrate's lattice and relaxed in r²SCAN+rVV10. Its band edges are HSE06's, plus the shift that spin–orbit coupling gives the valence edge in r²SCAN. A superlattice of the two, relaxed in r²SCAN, lines them up. An alloy's conduction edge is the centre of its lowest unfolded valley. Its valence edge comes from the centre of its cell's three top levels, split again by the standard three-band formula, with its parents' calculated splitting under this strain and the cell's own strength of spin–orbit coupling.", "check_against_measurements": {"summary": "Against 19 measured junctions on (001), the barrier for holes missed by 0.10 eV on average, which passed narrowly. Most were measured by only one laboratory each, 17 have pure silicon as one side, and only three differ in tin, by up to 10%. The four barriers for electrons all join silicon to alloys with at most 35% germanium, so those in germanium-rich or tin alloys are unchecked, as are junctions of germanium with its tin alloys, the (110) face and the gaps.", "properties": {"barrier for holes": {"bar": "met", "least_change_taken_as_resolved": "0.2 eV"}, "barrier for electrons": {"bar": "missed, with only four measured junctions against the six needed, though those were 0.05 eV off on average", "least_change_taken_as_resolved": "0.2 eV"}}}, "limits": "The atoms are at rest and the interfaces abrupt. Each layer is taken as coherent and uniform, whether or not it could be grown so. This method's gaps are mostly too small, by up to about 0.3 eV in cubic III–V compounds, 0.5 in cubic II–VI ones and 0.9 in ZnO, so it can close a narrow gap that is really open. Against the centre of the top levels in cells of 256 atoms, in r²SCAN without spin–orbit coupling, an alloy's valence edge was mostly within 0.04 eV, but up to 0.12 too low in alloys of very unlike anions, whose highest, partly localised level lay up to 0.18 above it. The small cell also mixes the valleys, so the conduction edge can lie 0.3 eV above the cell's lowest level, and is then uncertain by about 0.1.", "definition": "A barrier is the step in energy that a carrier meets in passing from the first layer into the second, as the mean of the superlattice's two interfaces. For electrons it is the second layer's conduction edge less the first's, and for holes the first layer's valence edge less the second's.", "barriers_eV": {"HSE06": {"electrons": -0.323, "holes": 0.358}, "HSE06 with spin–orbit coupling": {"electrons": -0.323, "holes": 0.414}}, "alignment_as_calculated": "of type II, with electrons in the second layer and holes in the first, whose edges lie 0.56 eV apart", "first_layer": {"material": "Si0.46875Ge0.53125", "cell": "one special quasirandom structure of 32 atoms", "unstrained_a_by_Vegards_law_A": 5.548, "mean_strain_in_plane_percent": -1.12, "strain_along_growth_axis_percent": 0.61, "mean_tensile_stress_in_plane_GPa": -1.6, "mean_bond_lengths_A": {"Ge–Ge": 2.429, "Si–Ge": 2.386, "Si–Si": 2.35}, "band_gap_eV": {"HSE06": 0.94, "HSE06 with spin–orbit coupling": 0.879}, "HSE06_valleys_above_conduction_edge_eV": {"Δ": [0.0, 0.0, 0.13], "X": [0.13, 0.12, 0.24], "L": [0.48, 0.49, 0.49, 0.5], "Γ": [1.57]}, "splitting_of_top_two_valence_bands_from_its_parents_under_this_strain_eV": 0.073, "small_cells_own_highest_level_above_the_valence_edge_eV": 0.003, "structure_before_relaxing": {"cell_A": [[7.758, 0.0, 0.0], [0.0, 7.758, 0.0], [0.0, 0.0, 11.214]], "symbols": ["Ge", "Ge", "Ge", "Ge", "Si", "Si", "Si", "Ge", "Ge", "Si", "Ge", "Ge", "Si", "Ge", "Ge", "Ge", "Ge", "Si", "Si", "Si", "Si", "Ge", "Si", "Si", "Ge", "Ge", "Ge", "Si", "Si", "Si", "Ge", "Si"], "positions_A": [[0.0, 0.0, 0.701], [1.94, 0.0, 2.103], [1.94, 1.94, 3.504], [0.0, 1.94, 4.906], [0.0, 0.0, 6.308], [1.94, 0.0, 7.71], [1.94, 1.94, 9.111], [0.0, 1.94, 10.513], [0.0, 3.879, 0.701], [1.94, 3.879, 2.103], [1.94, 5.819, 3.504], [0.0, 5.819, 4.906], [0.0, 3.879, 6.308], [1.94, 3.879, 7.71], [1.94, 5.819, 9.111], [0.0, 5.819, 10.513], [3.879, 0.0, 0.701], [5.819, 0.0, 2.103], [5.819, 1.94, 3.504], [3.879, 1.94, 4.906], [3.879, 0.0, 6.308], [5.819, 0.0, 7.71], [5.819, 1.94, 9.111], [3.879, 1.94, 10.513], [3.879, 3.879, 0.701], [5.819, 3.879, 2.103], [5.819, 5.819, 3.504], [3.879, 5.819, 4.906], [3.879, 3.879, 6.308], [5.819, 3.879, 7.71], [5.819, 5.819, 9.111], [3.879, 5.819, 10.513]]}, "structure_after_relaxing": {"cell_A": [[7.758, 0.0, 0.0], [0.0, 7.758, 0.0], [0.0, 0.0, 11.164]], "symbols": ["Ge", "Ge", "Ge", "Ge", "Si", "Si", "Si", "Ge", "Ge", "Si", "Ge", "Ge", "Si", "Ge", "Ge", "Ge", "Ge", "Si", "Si", "Si", "Si", "Ge", "Si", "Si", "Ge", "Ge", "Ge", "Si", "Si", "Si", "Ge", "Si"], "positions_A": [[-0.036, 0.014, 0.722], [1.955, 0.003, 2.098], [1.97, 1.97, 3.51], [-0.027, 1.939, 4.904], [0.025, 0.013, 6.312], [1.956, 0.031, 7.649], [1.97, 1.912, 9.048], [-0.0, 1.94, 10.41], [0.026, 3.866, 0.722], [1.957, 3.874, 2.098], [1.971, 5.787, 3.512], [0.0, 5.819, 4.941], [-0.031, 3.866, 6.312], [1.954, 3.849, 7.648], [1.971, 5.849, 9.048], [-0.004, 5.819, 10.463], [3.914, 0.012, 0.662], [5.8, 0.03, 2.12], [5.788, 1.911, 3.511], [3.904, 1.939, 4.904], [3.856, 0.011, 6.259], [5.805, 0.026, 7.654], [5.789, 1.967, 9.048], [3.879, 1.94, 10.412], [3.853, 3.868, 0.662], [5.801, 3.85, 2.121], [5.788, 5.85, 3.512], [3.88, 5.818, 4.937], [3.911, 3.868, 6.258], [5.804, 3.852, 7.654], [5.788, 5.788, 9.048], [3.883, 5.819, 10.461]]}}, "second_layer": {"material": "Si0.96875Ge0.03125", "cell": "one special quasirandom structure of 32 atoms", "unstrained_a_by_Vegards_law_A": 5.439, "mean_strain_in_plane_percent": 0.86, "strain_along_growth_axis_percent": -0.73, "mean_tensile_stress_in_plane_GPa": 1.6, "mean_bond_lengths_A": {"Si–Ge": 2.394, "Si–Si": 2.361}, "band_gap_eV": {"HSE06": 0.975, "HSE06 with spin–orbit coupling": 0.97}, "HSE06_valleys_above_conduction_edge_eV": {"Δ": [0.15, 0.15, 0.0], "X": [0.27, 0.27, 0.14], "L": [1.08, 1.08, 1.08, 1.08], "Γ": [2.21]}, "splitting_of_top_two_valence_bands_from_its_parents_under_this_strain_eV": 0.095, "small_cells_own_highest_level_above_the_valence_edge_eV": 0.004, "structure_before_relaxing": {"cell_A": [[7.758, 0.0, 0.0], [0.0, 7.758, 0.0], [0.0, 0.0, 10.79]], "symbols": ["Si", "Si", "Si", "Si", "Si", "Si", "Si", "Si", "Si", "Si", "Si", "Si", "Si", "Si", "Si", "Si", "Si", "Si", "Si", "Si", "Si", "Si", "Si", "Si", "Si", "Si", "Si", "Si", "Si", "Ge", "Si", "Si"], "positions_A": [[0.0, 0.0, 0.674], [1.94, 0.0, 2.023], [1.94, 1.94, 3.372], [0.0, 1.94, 4.721], [0.0, 0.0, 6.07], [1.94, 0.0, 7.418], [1.94, 1.94, 8.767], [0.0, 1.94, 10.116], [0.0, 3.879, 0.674], [1.94, 3.879, 2.023], [1.94, 5.819, 3.372], [0.0, 5.819, 4.721], [0.0, 3.879, 6.07], [1.94, 3.879, 7.418], [1.94, 5.819, 8.767], [0.0, 5.819, 10.116], [3.879, 0.0, 0.674], [5.819, 0.0, 2.023], [5.819, 1.94, 3.372], [3.879, 1.94, 4.721], [3.879, 0.0, 6.07], [5.819, 0.0, 7.418], [5.819, 1.94, 8.767], [3.879, 1.94, 10.116], [3.879, 3.879, 0.674], [5.819, 3.879, 2.023], [5.819, 5.819, 3.372], [3.879, 5.819, 4.721], [3.879, 3.879, 6.07], [5.819, 3.879, 7.418], [5.819, 5.819, 8.767], [3.879, 5.819, 10.116]]}, "structure_after_relaxing": {"cell_A": [[7.758, 0.0, 0.0], [0.0, 7.758, 0.0], [0.0, 0.0, 10.799]], "symbols": ["Si", "Si", "Si", "Si", "Si", "Si", "Si", "Si", "Si", "Si", "Si", "Si", "Si", "Si", "Si", "Si", "Si", "Si", "Si", "Si", "Si", "Si", "Si", "Si", "Si", "Si", "Si", "Si", "Si", "Ge", "Si", "Si"], "positions_A": [[0.003, 0.0, 0.68], [1.94, 0.0, 2.025], [1.94, 1.936, 3.369], [0.004, 1.936, 4.72], [0.001, -0.0, 6.075], [1.94, 0.0, 7.424], [1.94, 1.939, 8.773], [0.003, 1.936, 10.129], [-0.0, 3.879, 0.674], [1.94, 3.879, 2.024], [1.94, 5.822, 3.369], [0.004, 5.822, 4.72], [0.024, 3.879, 6.055], [1.94, 3.879, 7.423], [1.94, 5.819, 8.773], [0.003, 5.823, 10.129], [3.876, 0.0, 0.68], [5.819, 0.0, 2.026], [5.819, 1.94, 3.375], [3.875, 1.936, 4.72], [3.879, -0.0, 6.075], [5.819, -0.0, 7.425], [5.819, 1.916, 8.794], [3.876, 1.936, 10.129], [3.879, 3.879, 0.674], [5.819, 3.879, 2.025], [5.819, 5.818, 3.375], [3.875, 5.822, 4.72], [3.855, 3.879, 6.055], [5.819, 3.879, 7.424], [5.819, 5.843, 8.794], [3.876, 5.823, 10.129]]}}, "superlattice_before_relaxing": {"cell_A": [[7.758, 0.0, 0.0], [0.0, 7.758, 0.0], [0.0, 0.0, 32.944]], "symbols": ["Ge", "Ge", "Ge", "Ge", "Si", "Si", "Si", "Ge", "Ge", "Si", "Ge", "Ge", "Si", "Ge", "Ge", "Ge", "Ge", "Si", "Si", "Si", "Si", "Ge", "Si", "Si", "Ge", "Ge", "Ge", "Si", "Si", "Si", "Ge", "Si", "Ge", "Ge", "Ge", "Ge", "Ge", "Si", "Ge", "Ge", "Ge", "Si", "Si", "Si", "Ge", "Ge", "Ge", "Si", "Si", "Si", "Si", "Si", "Si", "Si", "Si", "Si", "Si", "Si", "Si", "Si", "Si", "Si", "Si", "Si", "Si", "Si", "Si", "Si", "Si", "Si", "Si", "Si", "Si", "Si", "Si", "Si", "Si", "Ge", "Si", "Si", "Si", "Si", "Si", "Si", "Si", "Si", "Si", "Si", "Si", "Si", "Si", "Si", "Si", "Si", "Si", "Si"], "positions_A": [[7.722, 0.014, 0.722], [1.955, 0.003, 2.098], [1.97, 1.97, 3.51], [7.732, 1.939, 4.904], [0.025, 0.013, 6.312], [1.956, 0.031, 7.649], [1.97, 1.912, 9.048], [0.0, 1.94, 10.41], [0.026, 3.866, 0.722], [1.957, 3.874, 2.098], [1.971, 5.787, 3.512], [0.0, 5.819, 4.941], [7.727, 3.866, 6.312], [1.954, 3.849, 7.648], [1.971, 5.849, 9.048], [7.754, 5.819, 10.463], [3.914, 0.012, 0.662], [5.8, 0.03, 2.12], [5.788, 1.911, 3.511], [3.904, 1.939, 4.904], [3.856, 0.011, 6.259], [5.805, 0.026, 7.654], [5.789, 1.967, 9.048], [3.879, 1.94, 10.412], [3.853, 3.868, 0.662], [5.801, 3.85, 2.121], [5.788, 5.85, 3.512], [3.88, 5.818, 4.937], [3.911, 3.868, 6.258], [5.804, 3.852, 7.654], [5.788, 5.788, 9.048], [3.883, 5.819, 10.461], [7.722, 0.014, 11.886], [1.955, 0.003, 13.261], [1.97, 1.97, 14.674], [7.732, 1.939, 16.067], [0.026, 3.866, 11.886], [1.957, 3.874, 13.262], [1.971, 5.787, 14.676], [0.0, 5.819, 16.105], [3.914, 0.012, 11.826], [5.8, 0.03, 13.284], [5.788, 1.911, 14.674], [3.904, 1.939, 16.068], [3.853, 3.868, 11.826], [5.801, 3.85, 13.285], [5.788, 5.85, 14.676], [3.88, 5.818, 16.1], [0.003, 0.0, 17.426], [1.94, 0.0, 18.77], [1.94, 1.936, 20.115], [0.004, 1.936, 21.465], [0.001, 0.0, 22.821], [1.94, 0.0, 24.17], [1.94, 1.939, 25.519], [0.003, 1.936, 26.874], [7.758, 3.879, 17.42], [1.94, 3.879, 18.77], [1.94, 5.822, 20.115], [0.004, 5.822, 21.465], [0.024, 3.879, 22.8], [1.94, 3.879, 24.169], [1.94, 5.819, 25.519], [0.003, 5.823, 26.874], [3.876, 0.0, 17.426], [5.819, 0.0, 18.771], [5.819, 1.94, 20.121], [3.875, 1.936, 21.465], [3.879, 0.0, 22.821], [5.819, 7.758, 24.171], [5.819, 1.916, 25.539], [3.876, 1.936, 26.874], [3.879, 3.879, 17.42], [5.819, 3.879, 18.77], [5.819, 5.818, 20.121], [3.875, 5.822, 21.465], [3.855, 3.879, 22.8], [5.819, 3.879, 24.17], [5.819, 5.843, 25.539], [3.876, 5.823, 26.874], [0.003, 0.0, 28.225], [1.94, 0.0, 29.569], [1.94, 1.936, 30.914], [0.004, 1.936, 32.264], [7.758, 3.879, 28.219], [1.94, 3.879, 29.569], [1.94, 5.822, 30.914], [0.004, 5.822, 32.264], [3.876, 0.0, 28.225], [5.819, 0.0, 29.57], [5.819, 1.94, 30.92], [3.875, 1.936, 32.264], [3.879, 3.879, 28.219], [5.819, 3.879, 29.569], [5.819, 5.818, 30.92], [3.875, 5.822, 32.264]]}, "superlattice_after_relaxing": {"cell_A": [[7.758, 0.0, 0.0], [0.0, 7.758, 0.0], [0.0, 0.0, 32.944]], "symbols": ["Ge", "Ge", "Ge", "Ge", "Si", "Si", "Si", "Ge", "Ge", "Si", "Ge", "Ge", "Si", "Ge", "Ge", "Ge", "Ge", "Si", "Si", "Si", "Si", "Ge", "Si", "Si", "Ge", "Ge", "Ge", "Si", "Si", "Si", "Ge", "Si", "Ge", "Ge", "Ge", "Ge", "Ge", "Si", "Ge", "Ge", "Ge", "Si", "Si", "Si", "Ge", "Ge", "Ge", "Si", "Si", "Si", "Si", "Si", "Si", "Si", "Si", "Si", "Si", "Si", "Si", "Si", "Si", "Si", "Si", "Si", "Si", "Si", "Si", "Si", "Si", "Si", "Si", "Si", "Si", "Si", "Si", "Si", "Si", "Ge", "Si", "Si", "Si", "Si", "Si", "Si", "Si", "Si", "Si", "Si", "Si", "Si", "Si", "Si", "Si", "Si", "Si", "Si"], "positions_A": [[7.726, 0.004, 0.704], [1.946, -0.003, 2.109], [1.966, 1.971, 3.51], [7.732, 1.938, 4.908], [0.025, 0.013, 6.315], [1.956, 0.031, 7.647], [1.969, 1.912, 9.044], [-0.0, 1.94, 10.405], [0.019, 3.877, 0.706], [1.947, 3.881, 2.101], [1.966, 5.786, 3.522], [0.0, 5.819, 4.951], [7.727, 3.865, 6.314], [1.955, 3.848, 7.646], [1.97, 5.85, 9.045], [7.754, 5.819, 10.459], [3.909, 0.003, 0.684], [5.81, 0.023, 2.123], [5.792, 1.91, 3.512], [3.903, 1.938, 4.901], [3.856, 0.012, 6.258], [5.804, 0.026, 7.653], [5.789, 1.967, 9.044], [3.88, 1.94, 10.405], [3.859, 3.878, 0.685], [5.81, 3.857, 2.134], [5.792, 5.852, 3.524], [3.88, 5.818, 4.939], [3.912, 3.866, 6.257], [5.803, 3.851, 7.652], [5.788, 5.787, 9.044], [3.883, 5.819, 10.455], [7.721, 0.016, 11.88], [1.957, 0.006, 13.25], [1.975, 1.964, 14.671], [7.731, 1.939, 16.06], [0.028, 3.865, 11.881], [1.959, 3.871, 13.259], [1.975, 5.793, 14.661], [-0.001, 5.818, 16.078], [3.916, 0.013, 11.818], [5.798, 0.032, 13.281], [5.784, 1.917, 14.671], [3.905, 1.939, 16.074], [3.851, 3.867, 11.818], [5.8, 3.848, 13.273], [5.784, 5.844, 14.66], [3.881, 5.817, 16.089], [-0.0, 0.004, 17.458], [1.948, 0.005, 18.778], [1.943, 1.936, 20.127], [0.005, 1.935, 21.472], [0.002, -0.001, 22.825], [1.939, -0.0, 24.174], [1.94, 1.939, 25.52], [0.005, 1.936, 26.873], [7.748, 3.874, 17.462], [1.948, 3.873, 18.778], [1.943, 5.822, 20.118], [0.006, 5.823, 21.47], [0.025, 3.88, 22.804], [1.939, 3.879, 24.173], [1.94, 5.82, 25.52], [0.004, 5.823, 26.872], [3.881, 0.002, 17.424], [5.812, -0.001, 18.789], [5.816, 1.937, 20.137], [3.875, 1.935, 21.478], [3.877, -0.001, 22.829], [5.819, 7.758, 24.174], [5.819, 1.916, 25.541], [3.874, 1.936, 26.874], [3.891, 3.876, 17.427], [5.812, 3.879, 18.799], [5.816, 5.82, 20.137], [3.873, 5.823, 21.475], [3.854, 3.88, 22.807], [5.819, 3.88, 24.172], [5.819, 5.843, 25.541], [3.875, 5.823, 26.874], [0.004, -0.0, 28.221], [1.937, -0.002, 29.567], [1.935, 1.936, 30.907], [-0.002, 1.941, 32.25], [7.761, 3.88, 28.212], [1.937, 3.882, 29.566], [1.935, 5.823, 30.917], [-0.007, 5.819, 32.257], [3.875, -0.0, 28.224], [5.82, 0.0, 29.564], [5.823, 1.946, 30.901], [3.88, 1.941, 32.234], [3.877, 3.88, 28.215], [5.82, 3.88, 29.552], [5.823, 5.813, 30.902], [3.886, 5.819, 32.241]]}, "run_times": ["r²SCAN+rVV10 relaxation of a strained layer in VASP, 2 runs (32 atoms): 462 to 892 s each on 16 vCPUs (AMD EPYC).", "r²SCAN and HSE06 levels of a strained layer in VASP, 2 runs (32 atoms): 408 to 1,890 s each on 16 vCPUs (AMD EPYC, Intel Xeon).", "r²SCAN levels of a strained layer, without and with spin–orbit coupling, in VASP, 2 runs (32 atoms): 216 to 448 s each on 16 vCPUs (AMD EPYC, Intel Xeon).", "r²SCAN relaxation of the superlattice in VASP (96 atoms): 305 s on 60 vCPUs (Intel Xeon)."]}